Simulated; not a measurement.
{"molecule": "LaCl3(SMe2)", "what": "How trichloro(dimethyl sulfide)lanthanum ionises, takes up an electron and breaks into ions, in the gas", "formula": "C2H6Cl3LaS", "ligands": {"SMe2": "dimethyl sulfide"}, "about": "Each species is calculated as one molecule in vacuum, in its lowest form found. Molecules are chosen to fill series, and some have never been made.", "series": ["The ions of MCl3(SMe2), in the gas", "The ions of LaCl3L (L neutral), in the gas", "Ions by the loss of Cl from MCl3(SMe2), in the gas", "Ions by the loss of Cl from LaCl3L (L neutral), in the gas", "Ions by the loss of SMe2 from MCl3(SMe2), in the gas", "Ions by the loss of L from LaCl3L (L neutral), in the gas"], "method": {"program": "PySCF 2.15.1, with density fitting. Our own code converges most of its orbitals, by direct minimisation, moves the atoms, and does some of its sums in a faster order.", "structures": "Relaxed in ωB97X-D3(BJ) and def2-TZVP (def2-SVP on C and H past 12 atoms), with core potentials beyond Kr, and with diffuse s and p functions for an anion. Differences of its forces gave the harmonic vibrations. Hirshfeld's charges and spins rest on spherical, spin-restricted Hartree–Fock atoms in their ground configurations, with fractional fillings.", "search": "A neutral's shapes, conformers and spins were searched with the learned potential OrbMol-v2, and then with DFT. Each ion was relaxed in its likely spins, first in def2-SVP, from the neutral's structure, from forms that the potential proposed and, with up to 8 atoms, from stretched and bent ones. It's the lowest form that any start reached, even if its bonds changed. Other isomers weren't searched for, and may lie lower. DFT then also relaxed LaCl3(SMe2)⁻ and LaCl2(SMe2)⁻ from the potential's forms with an S–C bond of the dimethyl sulfide broken. No neutral had such a start, so an affinity to one of those forms includes the energy of its change of bonds. Whatever its spin, such a further form is given only if, with the shared terms, it's over 0.05 eV below the first in ωB97M-V, and below it in another functional too.", "energies": "Differences of single points on those structures, with all electrons and scalar relativity (X2C), in x2c-TZVPPall with diffuse s, p and d functions (on H, x2c-TZVPall with a diffuse s). Each electronic state is the lowest found in ωB97X-D3(BJ), and the other methods start from it. Open shells are unrestricted, and so is a singlet where that was found to lower it. The main method is ωB97M-V, whose VV10 term is added after convergence, and B2GP-PLYP is a double hybrid. Each species has the spin that is lowest in ωB97M-V, unless all three other functionals put another lower. PBE0, and r²SCAN more so, tend to spread a hole or an extra electron too widely, which makes such ions too stable. An anion counts only if it holds its electron, in ωB97M-V and at its own structure, since the energy of one that doesn't depends on the basis.", "CCSD(T)": "On BHandHLYP's determinant of the same state, in x2c-QZVPPall with diffuse s to f functions (on H, x2c-TZVPPall with diffuse s and p). The empty orbitals are cut to the natural ones with fillings over about 10⁻⁴, and MP2 adds the rest. The valence is correlated, with the outer core of groups 1 to 12 and the filled d shell of groups 13 and 14. It isn't extrapolated to a complete basis.", "shared_terms": "Every method's value includes the same spin–orbit shift, from two-component X2C with Boettger's screening, in a split-valence basis, with 30% exact and 70% non-collinear Slater exchange, whose spin part is scaled where a transition metal's spin would otherwise change. In tests that scaling itself lowered a state by up to 0.14 eV (2% of an ionisation energy), and which states had it isn't recorded. The shift can also miss much of a degenerate level's lowering, which matters most in small radicals of heavy metals. Adiabatic values and thresholds are for 0 K, with the same unscaled zero-point energies. Vertical ones have none. An affinity is positive where the anion lies below the neutral.", "neutrals_whose_search_was_refined_in_PBE0-D3(BJ)_in_dft": ["LaCl3(SMe2)", "LaCl3", "Me2S"]}, "checks_against_measurements": ["On 24 measured vertical ionisation energies of transition metals' compounds (d⁰ and d¹⁰ halides and oxides, metallocenes and two carbonyls), ωB97M-V is off by a mean of 0.22 eV (2.3%), which passes the limit of 5% that was set beforehand, as do its trends. It had no case like this one, so this counts as unchecked.", "On 23 measured adiabatic ionisation energies of transition metals' compounds (small oxides, carbonyls, Cp compounds and three monofluorides), ωB97M-V is off by a mean of 0.22 eV (2.9%), which passes the limit of 5% that was set beforehand, as do its trends. It had no case like this one, so this counts as unchecked.", "On 36 measured adiabatic electron affinities of transition metals' compounds (mostly oxides and carbonyls, with only two halides), ωB97M-V is off by a mean of 0.20 eV (9.8%), which passes the limit of 12% that was set beforehand, as do its trends. It had no case like this one, so this counts as unchecked.", "On 14 measured vertical detachment energies (two thirds of them of metal halides' closed-shell anions), ωB97M-V is off by a mean of 0.13 eV (2.7%), but that is too few to judge. It gave no value for 1 more. Its mean signed error is -2.0%, and its largest is 0.22 eV. Its differences between related molecules are 17% off, and 5 of the 5 that are clearly not zero have the right sign. The other methods' mean errors are PBE0-D3(BJ) 11.1% on 14, r²SCAN-D4 15.0% on 14, B2GP-PLYP-D3(BJ) 5.4% on 14, CCSD(T) 1.2% on 14.", "On 16 measured thresholds of dissociative ionisation (of halomethanes, three hydrides and three carbonyls), ωB97M-V is off by a mean of 0.25 eV (2.1%), which passes the limit of 3% that was set beforehand, as do its trends. It had no case like this one, so this counts as unchecked.", "Vertical affinities and the other thresholds have no check of their own."], "check_of_the_search": "120 of these molecules, of up to 25 atoms, were drawn at random and calculated again from other starts, with twice the search. Of 63 main-group ones, 59 kept their ionisation energies and adiabatic affinity within 0.05 eV (about 0.5% of an ionisation energy), and in 1 a value changed by over 0.2 eV or only one search found the ion. Of 57 with a transition metal, 54 kept their ionisation energies and adiabatic affinity within 0.05 eV (about 0.5% of an ionisation energy), and in none a value changed by over 0.2 eV or only one search found the ion.", "check_in_a_second_code": "Psi4 1.11 repeated ωB97M-V's single points for 56 small molecules drawn at random, from its own first guess and with no search for the electronic state. Of 99 adiabatic ionisation energies and affinities, 88 agree within 0.02 eV (about 0.2% of an ionisation energy, or 1% of an affinity), and 9 differ by over 0.1 eV. In 8 of those Psi4's total energies are the higher, as they would be if it stopped in a higher state. The median difference is 0.3 meV. ", "doubts": ["Some of these results are doubtful; see the notes after them."], "ionisation": {"vertical_ionisation_energy": {"eV": {"ωB97M-V": 10.34, "PBE0-D3(BJ)": 9.93, "r²SCAN-D4": 9.55, "B2GP-PLYP-D3(BJ)": 10.33, "CCSD(T)": 10.44}, "agreement": "They agree on its sign, and span 0.89 eV (9% of ωB97M-V's).", "of_which_eV": {"spin–orbit": -0.04}}, "adiabatic_ionisation_energy": {"eV": {"ωB97M-V": 8.91, "PBE0-D3(BJ)": 8.72, "r²SCAN-D4": 8.59, "B2GP-PLYP-D3(BJ)": 8.92, "CCSD(T)": 9.01}, "agreement": "They agree on its sign, and span 0.42 eV (5% of ωB97M-V's).", "of_which_eV": {"zero-point": -0.01, "spin–orbit": 0.0}}, "the_ion's_relaxation_from_the_neutral's_structure_in_ωB97M-V_eV": -1.46, "the_orbital_that_is_emptied_in_ωB97M-V": {"percent_on": {"S 3p": 76, "H 1s": 11}, "rms_radius_Å": 1.7, "without_that_electron_it_is_a": "doublet"}}, "attachment": {"vertical_electron_affinity": {"eV": {"ωB97M-V": 0.16, "PBE0-D3(BJ)": 0.35, "r²SCAN-D4": 0.37, "B2GP-PLYP-D3(BJ)": 0.25, "CCSD(T)": 0.29}, "agreement": "They agree on its sign, and span 0.21 eV (131% of ωB97M-V's).", "of_which_eV": {"spin–orbit": 0.0}}, "adiabatic_electron_affinity": {"the_ion_is": "loosely held pieces", "eV": {"ωB97M-V": 1.36, "PBE0-D3(BJ)": 1.31, "r²SCAN-D4": 1.52, "B2GP-PLYP-D3(BJ)": 1.43, "CCSD(T)": 1.43}, "agreement": "They agree on its sign, and span 0.21 eV (15% of ωB97M-V's).", "of_which_eV": {"zero-point": 0.22, "spin–orbit": 0.0}}, "anion's_vertical_detachment_energy": {"the_ion_is": "loosely held pieces", "eV": {"ωB97M-V": 4.97, "PBE0-D3(BJ)": 4.79, "r²SCAN-D4": 4.67, "B2GP-PLYP-D3(BJ)": 4.94, "CCSD(T)": 5.05}, "agreement": "They agree on its sign, and span 0.38 eV (8% of ωB97M-V's).", "of_which_eV": {"spin–orbit": 0.0}}, "the_ion's_relaxation_from_the_neutral's_structure_in_ωB97M-V_eV": -0.98, "the_extra_electron's_orbital_in_the_relaxed_anion_in_ωB97M-V": {"percent_on": {"S 3p": 82, "C 2p": 6, "H 1s": 5}, "rms_radius_Å": 1.8, "note": "One of the two states is a broken-symmetry singlet, which can make this orbital too local.", "without_that_electron_it_is_a": "singlet"}, "notes": ["LaCl3(SMe2)⁻ has 1 stretched or broken C–S bond (3.65 Å) and 1 new La–H contact at a bonding distance (2.66 Å). Without the long bond, its pieces are CH3Cl3LaS (Hirshfeld charge -1.02) and CH3 (Hirshfeld charge +0.02).", "A spectrum is unlikely to show the adiabatic value, since that form is so unlike the neutral, and a barrier may lie between them.", "In ωB97M-V a doublet form of LaCl3(SMe2)⁻ with its dimethyl sulfide whole lies 0.63 eV higher at 0 K, and gives an affinity of 0.72 eV."]}, "breaking": {"a_threshold_is": "The least energy that an electron has to bring, for two parts at rest in their lowest forms. An ion can appear later than that, since no barrier or rate of breaking is calculated, and attachment happens only at the molecule's resonances, which aren't calculated either. A negative threshold means that the step gives out energy. To break a bond into neutrals or an ion pair, an electron usually has to excite the molecule first, which can take several eV more than the energy given. Only the breaks that are listed were calculated, and another, such as one within a ligand or the loss of H2 or HX, may need less.", "breaks": [{"parts": [{"species": "LaCl2(SMe2)", "name": "dichloro(dimethyl sulfide)lanthanum", "spins": {"LaCl2(SMe2)": "doublet", "LaCl2(SMe2)⁺": "singlet", "LaCl2(SMe2)⁻": "singlet"}, "in_ωB97M-V_eV": {"adiabatic ionisation energy": 4.98, "adiabatic electron affinity, to LaCl2(SMe2)⁻ (rearranged)": 4.16}, "notes": ["LaCl2(SMe2)⁻ has 1 stretched or broken C–S bond (4.15 Å), 1 new La–C contact at a bonding distance (2.54 Å) and 1 new La–H contact at a bonding distance (2.65 Å).", "In ωB97M-V a triplet form of LaCl2(SMe2)⁻ with its dimethyl sulfide whole lies 3.39 eV higher at 0 K, and gives an affinity of 0.76 eV."]}, {"species": "Cl", "name": "chlorine atom", "spins": {"Cl": "doublet", "Cl⁺": "triplet", "Cl⁻": "singlet"}, "in_ωB97M-V_eV": {"adiabatic ionisation energy": 12.99, "adiabatic electron affinity": 3.59}}], "thresholds": [{"bond dissociation energy at 0 K": "LaCl3(SMe2) → LaCl2(SMe2) + Cl", "eV": {"ωB97M-V": 5.68, "PBE0-D3(BJ)": 5.52, "r²SCAN-D4": 5.51, "B2GP-PLYP-D3(BJ)": 5.62, "CCSD(T)": 5.55}, "agreement": "They agree on its sign, and span 0.17 eV (3% of ωB97M-V's).", "of_which_eV": {"zero-point": -0.03, "spin–orbit": -0.04}}, {"dissociative ionisation": "e⁻ + LaCl3(SMe2) → LaCl2(SMe2)⁺ + Cl + 2 e⁻", "eV": {"ωB97M-V": 10.65, "PBE0-D3(BJ)": 10.56, "r²SCAN-D4": 10.57, "B2GP-PLYP-D3(BJ)": 10.66, "CCSD(T)": 10.62}, "agreement": "They agree on its sign, and span 0.10 eV (1% of ωB97M-V's).", "of_which_eV": {"zero-point": -0.02, "spin–orbit": -0.06}, "dissociation_energy_of_LaCl3(SMe2)⁺_into_these_in_ωB97M-V_eV": 1.74}, {"dissociative ionisation": "e⁻ + LaCl3(SMe2) → LaCl2(SMe2) + Cl⁺ + 2 e⁻", "eV": {"ωB97M-V": 18.66, "PBE0-D3(BJ)": 18.49, "r²SCAN-D4": 18.54, "B2GP-PLYP-D3(BJ)": 18.51, "CCSD(T)": 18.45}, "agreement": "They agree on its sign, and span 0.21 eV (1% of ωB97M-V's).", "of_which_eV": {"zero-point": -0.03, "spin–orbit": -0.02}, "dissociation_energy_of_LaCl3(SMe2)⁺_into_these_in_ωB97M-V_eV": 9.75}, {"dissociative attachment": "e⁻ + LaCl3(SMe2) → LaCl2(SMe2)⁻ (rearranged) + Cl", "eV": {"ωB97M-V": 1.52, "PBE0-D3(BJ)": 1.61, "r²SCAN-D4": 1.55, "B2GP-PLYP-D3(BJ)": 1.51, "CCSD(T)": 1.42}, "agreement": "They agree on its sign, and span 0.19 eV (13% of ωB97M-V's).", "of_which_eV": {"zero-point": -0.2, "spin–orbit": -0.05}, "dissociation_energy_of_LaCl3(SMe2)⁻_into_these_in_ωB97M-V_eV": 2.88}, {"dissociative attachment": "e⁻ + LaCl3(SMe2) → LaCl2(SMe2) + Cl⁻", "eV": {"ωB97M-V": 2.09, "PBE0-D3(BJ)": 2.0, "r²SCAN-D4": 1.94, "B2GP-PLYP-D3(BJ)": 2.11, "CCSD(T)": 2.02}, "agreement": "They agree on its sign, and span 0.17 eV (8% of ωB97M-V's).", "of_which_eV": {"zero-point": -0.03, "spin–orbit": 0.0}, "dissociation_energy_of_LaCl3(SMe2)⁻_into_these_in_ωB97M-V_eV": 3.45}, {"ion pair": "e⁻ + LaCl3(SMe2) → LaCl2(SMe2)⁺ + Cl⁻ + e⁻", "eV": {"ωB97M-V": 7.07, "PBE0-D3(BJ)": 7.04, "r²SCAN-D4": 7.0, "B2GP-PLYP-D3(BJ)": 7.15, "CCSD(T)": 7.1}, "agreement": "They agree on its sign, and span 0.15 eV (2% of ωB97M-V's).", "of_which_eV": {"zero-point": -0.02, "spin–orbit": -0.02}}]}, {"parts": [{"species": "LaCl3", "name": "lanthanum trichloride", "spins": {"LaCl3": "singlet", "LaCl3⁺": "doublet", "LaCl3⁻": "doublet"}, "in_ωB97M-V_eV": {"adiabatic ionisation energy": 10.12, "adiabatic electron affinity": 1.35}}, {"species": "Me2S", "name": "dimethyl sulfide", "spins": {"Me2S": "singlet", "Me2S⁺": "doublet"}, "in_ωB97M-V_eV": {"adiabatic ionisation energy": 8.57}, "notes": ["No form of Me2S⁻ was found that holds its electron and lies less than 1 eV above Me2S, in ωB97X-D3(BJ) and without zero-point energy."]}], "thresholds": [{"bond dissociation energy at 0 K": "LaCl3(SMe2) → LaCl3 + Me2S", "eV": {"ωB97M-V": 1.07, "PBE0-D3(BJ)": 1.11, "r²SCAN-D4": 1.07, "B2GP-PLYP-D3(BJ)": 1.24, "CCSD(T)": 1.08}, "agreement": "They agree on its sign, and span 0.17 eV (16% of ωB97M-V's).", "of_which_eV": {"zero-point": -0.04, "spin–orbit": 0.01}}, {"dissociative ionisation": "e⁻ + LaCl3(SMe2) → LaCl3⁺ + Me2S + 2 e⁻", "eV": {"ωB97M-V": 11.19, "PBE0-D3(BJ)": 11.06, "r²SCAN-D4": 10.94, "B2GP-PLYP-D3(BJ)": 11.35, "CCSD(T)": 11.28}, "agreement": "They agree on its sign, and span 0.41 eV (4% of ωB97M-V's).", "of_which_eV": {"zero-point": -0.04, "spin–orbit": 0.0}, "dissociation_energy_of_LaCl3(SMe2)⁺_into_these_in_ωB97M-V_eV": 2.28}, {"dissociative ionisation": "e⁻ + LaCl3(SMe2) → LaCl3 + Me2S⁺ + 2 e⁻", "eV": {"ωB97M-V": 9.64, "PBE0-D3(BJ)": 9.55, "r²SCAN-D4": 9.44, "B2GP-PLYP-D3(BJ)": 9.76, "CCSD(T)": 9.73}, "agreement": "They agree on its sign, and span 0.32 eV (3% of ωB97M-V's).", "of_which_eV": {"zero-point": -0.09, "spin–orbit": 0.01}, "dissociation_energy_of_LaCl3(SMe2)⁺_into_these_in_ωB97M-V_eV": 0.73}, {"dissociative attachment": "e⁻ + LaCl3(SMe2) → LaCl3⁻ + Me2S", "eV": {"ωB97M-V": -0.29, "PBE0-D3(BJ)": -0.34, "r²SCAN-D4": -0.43, "B2GP-PLYP-D3(BJ)": -0.23, "CCSD(T)": -0.42}, "agreement": "They agree on its sign, and span 0.20 eV (69% of ωB97M-V's).", "of_which_eV": {"zero-point": -0.05, "spin–orbit": 0.02}, "dissociation_energy_of_LaCl3(SMe2)⁻_into_these_in_ωB97M-V_eV": 1.07}, {"ion pair": "e⁻ + LaCl3(SMe2) → LaCl3⁻ + Me2S⁺ + e⁻", "eV": {"ωB97M-V": 8.28, "PBE0-D3(BJ)": 8.09, "r²SCAN-D4": 7.95, "B2GP-PLYP-D3(BJ)": 8.29, "CCSD(T)": 8.23}, "agreement": "They agree on its sign, and span 0.34 eV (4% of ωB97M-V's).", "of_which_eV": {"zero-point": -0.1, "spin–orbit": 0.02}}]}], "notes": ["In ωB97M-V the lowest dissociative ionisation here is e⁻ + LaCl3(SMe2) → LaCl3 + Me2S⁺ + 2 e⁻, at 9.64 eV. It's the lowest in the other methods too.", "In ωB97M-V the lowest dissociative attachment here is e⁻ + LaCl3(SMe2) → LaCl3⁻ + Me2S, at -0.29 eV. It's the lowest in the other methods too."]}, "structures": [{"species": "LaCl3(SMe2)", "spin": "singlet", "in_ωB97X-D3(BJ)": {"parts": [{"part": "La", "count": 1, "Hirshfeld_charge_e": 0.72}, {"part": "Cl", "count": 3, "distances_Å": {"La–Cl": 2.619}, "Hirshfeld_charge_e": -0.35}, {"part": "SMe2", "count": 1, "distances_Å": {"La–S": 2.898}, "Hirshfeld_charge_e": 0.32}], "angles_degrees": {"Cl–La–Cl": [118, 124], "Cl–La–S": [88, 90]}, "zero_point_energy_eV": 2.197, "atoms_Å": "La 0.000 0.000 0.000; Cl 1.256 -2.295 0.105; Cl 1.298 2.153 0.771; Cl -2.439 0.294 -0.902; C 0.595 2.054 -2.975; S 1.042 0.334 -2.684; C 2.790 0.473 -2.276; H 0.864 2.678 -2.111; H 1.097 2.417 -3.882; H -0.494 2.078 -3.125; H 3.354 0.782 -3.166; H 2.942 1.190 -1.456; H 3.122 -0.526 -1.960"}}, {"species": "LaCl3(SMe2)⁺", "spin": "doublet", "⟨S²⟩_in_ωB97M-V": 0.75, "starts_relaxed": {"by the learned potential": 20, "by DFT": 3}, "in_ωB97X-D3(BJ)": {"parts": [{"part": "La", "count": 1, "Hirshfeld_charge_e": 0.97, "Hirshfeld_spin": 0.01}, {"part": "Cl", "count": 2, "distances_Å": {"La–Cl": 2.561}, "Hirshfeld_charge_e": -0.27, "Hirshfeld_spin": 0.0}, {"part": "Cl", "count": 1, "distances_Å": {"La–Cl": 2.672}, "Hirshfeld_charge_e": -0.17, "Hirshfeld_spin": 0.26}, {"part": "SMe2", "count": 1, "distances_Å": {"La–S": 3.156}, "Hirshfeld_charge_e": 0.74, "Hirshfeld_spin": 0.73}], "angles_degrees": {"Cl–La–Cl": [102, 114], "Cl–La–S": [55, 72, 73]}, "zero_point_energy_eV": 2.191, "atoms_Å": "La 0.000 0.000 0.000; Cl 1.934 -1.636 -0.382; Cl 1.192 2.358 -0.398; Cl -1.760 -0.007 -1.858; C 0.831 2.160 -3.688; S 1.462 0.853 -2.664; C 3.224 1.072 -2.691; H 1.218 3.128 -3.342; H 1.151 1.961 -4.723; H -0.264 2.122 -3.615; H 3.575 0.864 -3.714; H 3.479 2.098 -2.395; H 3.645 0.339 -1.990"}}, {"species": "LaCl3(SMe2)⁻", "spin": "doublet", "⟨S²⟩_in_ωB97M-V": 0.75, "starts_relaxed": {"by the learned potential": 20, "by DFT": 5}, "in_ωB97X-D3(BJ)": {"parts": [{"part": "La", "count": 1, "Hirshfeld_charge_e": 0.53, "Hirshfeld_spin": 0.05}, {"part": "Cl", "count": 1, "distances_Å": {"La–Cl": 2.673}, "Hirshfeld_charge_e": -0.4, "Hirshfeld_spin": 0.01}, {"part": "Cl", "count": 2, "distances_Å": {"La–Cl": 2.69}, "Hirshfeld_charge_e": -0.4, "Hirshfeld_spin": 0.0}, {"part": "SMe2", "count": 1, "distances_Å": {"La–S": 2.723}, "Hirshfeld_charge_e": -0.32, "Hirshfeld_spin": 0.93}], "angles_degrees": {"Cl–La–Cl": [105, 107, 115], "Cl–La–S": [102, 110, 116]}, "zero_point_energy_eV": 1.982, "atoms_Å": "La 0.000 0.000 0.000; Cl 0.553 -2.212 1.395; Cl 1.246 1.998 1.301; Cl -2.679 0.202 -0.116; C -0.601 2.621 -1.835; S 1.254 -0.475 -2.370; C 2.744 -0.666 -1.342; H -1.661 2.356 -1.851; H -0.178 3.127 -0.963; H 0.032 2.416 -2.701; H 3.560 -0.045 -1.739; H 2.617 -0.348 -0.287; H 3.069 -1.716 -1.314"}}], "notes_on_the_results": {"doubts": ["In ωB97M-V, LaCl3(SMe2) at the anion's structure is a mixture of spins (⟨S²⟩ is 0.93, against 0.00 for a pure singlet), and no energy is corrected for that."]}, "run_times": ["ωB97X-D3(BJ) relaxations of a neutral species, with its vibrations, and its single points in four functionals and with spin–orbit coupling, and its ions at that structure, its Hartree–Fock orbitals and its dipole in small fields, in PySCF, 2 runs (12 to 13 atoms): 1,262 to 1,881 s each on 8 vCPUs (AMD EPYC).", "CCSD(T) in a quadruple-zeta basis, in PySCF, 10 runs (12 to 13 atoms): 1,085 to 15,568 s each on 32 vCPUs (AMD EPYC, Intel Xeon).", "search over the ions' shapes, conformers and spins, with the learned potential OrbMol-v2, 4 runs (4 to 13 atoms): 17 to 53 s each on 4 vCPUs (AMD EPYC).", "ωB97X-D3(BJ) relaxations of a cation, with its vibrations, and its single points in four functionals and with spin–orbit coupling, in PySCF, 2 runs (12 to 13 atoms): 987 to 1,522 s each on 8 vCPUs (AMD EPYC).", "ωB97X-D3(BJ) relaxations of an anion, with its vibrations, and its single points in four functionals and with spin–orbit coupling, in PySCF, 5 runs (12 to 13 atoms): 712 to 2,673 s each on 8 vCPUs (AMD EPYC, Intel Xeon).", "search over shapes, conformers and spins, with the learned potential OrbMol-v2 (12 atoms): 39 s on 4 vCPUs (AMD EPYC).", "CCSD(T) in a quadruple-zeta basis, in PySCF, 6 runs (12 atoms): 505 to 6,639 s each on 16 vCPUs (AMD EPYC, Intel Xeon).", "CCSD(T) in a quadruple-zeta basis, in PySCF, with no result as it ran out of memory, 2 runs: 1,406 to 2,222 s each on 16 vCPUs (AMD EPYC, Intel Xeon).", "ωB97X-D3(BJ) relaxations of a neutral species, with its vibrations, and its single points in four functionals and with spin–orbit coupling, and its ions at that structure, its Hartree–Fock orbitals and its dipole in small fields, in PySCF, 3 runs (1 to 9 atoms): 20 to 507 s each on 4 vCPUs (AMD EPYC, Intel Xeon).", "CCSD(T) in a quadruple-zeta basis, in PySCF, 5 runs (1 to 9 atoms): 6 to 142 s each on 4 vCPUs (AMD EPYC).", "ωB97X-D3(BJ) relaxations of a cation, with its vibrations, and its single points in four functionals and with spin–orbit coupling, in PySCF, 3 runs (1 to 9 atoms): 14 to 584 s each on 4 vCPUs (AMD EPYC).", "ωB97X-D3(BJ) relaxations of an anion, with its vibrations, and its single points in four functionals and with spin–orbit coupling, in PySCF, 2 runs (1 to 4 atoms): 13 to 550 s each on 4 vCPUs (AMD EPYC).", "CCSD(T) in a quadruple-zeta basis, in PySCF, 6 runs (4 atoms): 153 to 1,689 s each on 8 vCPUs (AMD EPYC, Intel Xeon).", "ωB97X-D3(BJ) relaxations of an anion, in PySCF (9 atoms): 109 s on 4 vCPUs (AMD EPYC).", "a repeat of two charges' ωB97M-V single points, for the orbital between them, in PySCF (13 atoms): 107 s on 8 vCPUs (AMD EPYC)."]}